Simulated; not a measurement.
{"formula": "MgCdS2", "space_group": "P3m1", "property": "relaxed structure and formation energy", "method": {"name": "r²SCAN", "program": "dft", "known_error": "On compounds other than oxides and halides in our tests, it missed measured formation enthalpies by 0.06 eV per atom and volumes by 1.6% on average. Its competing phases and elements may have used any of our builds. Put on one zero, their energies agreed within 0.13 meV per atom in nine of ten, but about one magnetic run in fifty ended in another state."}, "notes": ["A learned potential took the relaxation's first steps, and DFT finished it. No distortion of lower symmetry was looked for, except any that an order of spins or orbitals brings, so the crystal may be unstable against one.", "The hull is built from a list of measured and predicted phases of these elements, in the same method. Most of those were relaxed by a learned potential and then loosely by DFT, which in a few left the potential's cell as it was.", "A label such as S1 counts that element's sites, in the structure's order.", "The formation energy is relative to hcp Mg, hcp Cd and orthorhombic S₈.", "The gap in r²SCAN is typically 20 to 30% too narrow, by our tests."], "structure": {"cell": {"a": 4.093, "c": 6.627}, "sites": [["Mg", "1a", 0, 0, 0], ["Cd", "1b", "1/3", "2/3", 0.4938], ["S", "1a", 0, 0, 0.6296], ["S", "1b", "1/3", "2/3", 0.1094]], "relaxed_in": "r²SCAN", "before_relaxation": {"source": "a calculated one from the Open Quantum Materials Database", "space_group": "P3m1", "cell": {"a": 4.11, "c": 6.665}, "sites": [["Mg", "1a", 0, 0, 0], ["Cd", "1b", "1/3", "2/3", 0.4935], ["S", "1a", 0, 0, 0.631], ["S", "1b", "1/3", "2/3", 0.1088]]}}, "values": {"formation_energy_eV_per_atom": -1.227, "energy_above_hull_meV_per_atom": 16, "cohesive_energy_eV_per_atom": 3.4, "band_gap_eV": 2.49, "gap_is_direct": true, "least_direct_gap_eV": 2.49, "density_g_per_cm3": 3.47, "volume_Å3_per_atom": 24.03, "magnetic_order": "none", "dimensions_of_bonding": 3, "is_polar": true, "nearest_neighbours_Å": {"Mg–S": 2.45, "Cd–S": 2.53}, "neighbours": {"Mg": "4 S (1 at 2.45 and 3 at 2.47 Å) [MgS₄ tetrahedron]", "Cd": "4 S (3 at 2.53 and 1 at 2.55 Å) [CdS₄ tetrahedron]", "S1": "1 Mg at 2.45 Å and 3 Cd at 2.53 Å", "S2": "3 Mg at 2.47 Å and 1 Cd at 2.55 Å"}, "lowest_mixture_of_other_formulas": [{"formula": "CdS", "space_group": "P6_3mc", "share_of_atoms": 0.5, "formation_energy_eV_per_atom": -0.81, "structure_is_from": "the Materials Project"}, {"formula": "MgS", "space_group": "Fm-3m", "share_of_atoms": 0.5, "formation_energy_eV_per_atom": -1.677, "structure_is_from": "the Materials Project"}], "energy_above_that_mixture_meV_per_atom": 16}, "notes_on_the_results": {"notes": ["Through its 4 S, Mg shares corners with 6 Mg (Mg–S–Mg 112°) and 6 Cd. Through its 4 S, Cd shares corners with 6 Mg and 6 Cd (Cd–S–Cd 108°).", "Another structure of this formula, one built by analogy in space group P-4m2, lies 1 meV per atom above the crystal, which counts as a tie, and has nearly the same volume.", "No moments survive from a start with parallel spins.", "The band gap is direct, at Γ."]}, "run_times": {"relaxation_and_ground_state": ["The learned potential PET-MAD, first guess at the structure, which DFT may not use (4 atoms): 13 s on 4 vCPUs (AMD EPYC).", "r²SCAN single point, 2 runs (4 atoms): 8 s (450 k-points) and 9 s (144 k-points, spin-polarised) on 4 vCPUs (AMD EPYC).", "r²SCAN relaxation (4 atoms, 144 k-points, 3 steps): 8 s on 4 vCPUs (AMD EPYC).", "r²SCAN single point with band energies, 2 runs (4 atoms, 144 k-points): 6 s (bands at 4 k-points) and 10 s (bands at 103 k-points) on 4 vCPUs (AMD EPYC).", "Together these used 3.6 vCPU-minutes."]}}